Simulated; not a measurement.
{"formula": "YCu2Ge2", "space_group": "I4/mmm", "property": "thermal expansion", "method": {"name": "the quasi-harmonic approximation to first order (Grüneisen's relation), by finite displacements in r²SCAN", "program": "The DFT code for the forces and stresses, with our own scripts for the phonons and their sums", "known_error": "In our test of r²SCAN on 24 metals, mostly elements, the mean coefficient near 300 K was typically 10% from the measured one, and nine in ten were within 27%, while along an axis r²SCAN and PBEsol differed by up to 7 × 10⁻⁶/K in seven metals, and by 17 in a layered one."}, "notes": ["The phonons are frozen waves at one special wavevector, in a supercell of 20 atoms, with the crystal pulled and pushed by up to 0.8%.", "The modes and the stiffness are kept as at 0 K, so above 300 K a real crystal's coefficient usually rises further than these do.", "The full quasi-harmonic approximation, which lets the crystal soften as it swells, is no surer than the first order. Here the full approximation takes each frequency as a straight line in the strain. In our test on seven cubic crystals, a fifth to a third of its rise over the first-order value came from that simplification.", "In our test, a finer set of wavevectors typically moved the Grüneisen parameter of a group of modes by under 0.1, but by up to 0.4, and its mean frequency by up to 6%.", "The listed modes are at the volume of 0 K, and their Grüneisen parameters are for pressure from all sides. A single mode's is less sure than a group's, above all at a low frequency.", "In a metal the axes are much less sure than their mean.", "Left out are defects, melting and other changes of phase, and any anharmonicity beyond the modes' shift with strain.", "A mean coefficient is over the directions, and at one temperature unless a range is named. The bulk moduli are Reuss's bound. Those at 0 and 300 K are the static lattice's at those temperatures' volumes, so they have only the softening that comes from swelling. The modes are grouped by frequency, and their Grüneisen parameters are weighted by heat capacity. Those, the thermal pressures and any compliances are at the volume of 0 K with zero-point motion, and the mean coefficient is the thermal pressure over three times the modulus there.", "Wavevectors q are in the reciprocal axes of the conventional cell."], "caution": "Some of these results are doubtful; see the notes after them.", "values": {"mean_linear_expansion_at_300_K_1e-6_per_K": 14.3, "expansion_by_axis_at_300_K_1e-6_per_K": {"a": 18.2, "b": 18.2, "c": 6.4}, "thermal_pressure_by_axis_at_300_K_MPa_per_K": {"a": 4.9, "b": 4.9, "c": 3.9}, "compliances_at_0_K_per_TPa": {"S11 + S12": 5.49, "S13": -2.26, "S33": 7.28}, "mean_linear_expansion_by_temperature_1e-6_per_K": {"100 K": 10.1, "200 K": 13.4, "300 K": 14.3, "400 K": 14.6, "500 K": 14.8, "700 K": 15.0, "1000 K": null, "1300 K": null}, "mean_linear_expansion_from_300_to_1000_K_1e-6_per_K": null, "fully_quasi_harmonic_expansion_at_300_K_1e-6_per_K": 15.5, "electrons_part_of_expansion_1e-6_per_K": 0.1, "mean_gruneisen_parameter_at_300_K": 1.97, "mean_frequency_by_third_of_the_modes_cm-1": {"lowest": 88, "middle": 154, "highest": 226}, "gruneisen_parameter_by_third_of_the_modes": {"lowest": 2.0, "middle": 2.0, "highest": 1.8}, "part_of_mean_expansion_by_third_of_the_modes_1e-6_per_K": {"lowest": 5.0, "middle": 5.0, "highest": 4.2}, "thermal_pressure_at_300_K_MPa_per_K": 4.6, "zero_point_swelling_percent_of_volume": 0.49, "volume_at_300_K_Å3_per_atom": 16.92, "density_at_300_K_g_per_cm3": 7.09, "static_bulk_modulus_GPa": 110, "bulk_modulus_at_0_K_GPa": 108, "bulk_modulus_at_300_K_GPa": 104, "heat_capacity_at_constant_pressure_at_300_K_J_per_K_mol_atoms": 24.4, "specific_heat_at_300_K_J_per_g_K": 0.338, "electrons_part_of_heat_capacity_J_per_K_mol_atoms": 0.2, "calculated_wavevectors": [{"at": "q = (1/2, 0, 0)", "modes_as_cm-1_and_gruneisen_parameter": [[64, 2.4], [76, 2.3], [81, 1.4], [109, 2.2], [111, 1.7], [132, 1.7], [132, 2.5], [143, 2.0], [160, 2.0], [205, 1.97], [211, 1.81], [216, 1.77], [218, 1.79], [219, 1.89], [266, 1.94]]}]}, "structure": {"cell": {"a": 4.033, "c": 10.257}, "sites": [["Y", "2a", 0, 0, 0], ["Cu", "4d", 0, 0.5, 0.25], ["Ge", "4e", 0, 0, 0.3805]], "relaxed_in": "r²SCAN", "starting_structure": "a calculated one from the Materials Project"}, "ground_state": {"method": "r²SCAN", "program": "dft", "energy_above_hull_meV_per_atom": 0, "magnetic_order": "none"}, "notes_on_the_results": {"notes": ["The wavevectors were chosen by the learned potentials PET-OMAD and PET-MAD, which give 16.8 and 14.5 × 10⁻⁶/K for the mean coefficient at 300 K, on structures that the potentials relaxed and DFT didn't. To judge by them, this set may miss the mean coefficient by 0.9 × 10⁻⁶/K, and an axis by 1.5.", "By 1000 K its length along an axis has changed by over 1.7%, beyond which this first-order theory isn't trusted. At face value, and if the crystal stays solid, its mean coefficients in 10⁻⁶/K are 15.1 at 1000 K, 15.2 at 1300 K and an average of 14.9 from 300 to 1000 K, none of which is counted as a result.", "No mode at these wavevectors has a negative Grüneisen parameter.", "In DFT the crystal has no imaginary mode at the wavevectors that were calculated for these numbers, near the volume that zero-point motion gives it. The electrons are smeared by 0.25 eV, which can hide an instability that comes from states near the Fermi level. The crystal is stable throughout the zone in the learned potentials PET-OMAD, PET-MAD and PET-OMat, on structures that the potentials relaxed and DFT didn't.", "A separate calculation of its harmonic spectrum, by frozen waves, found no imaginary mode at its own wavevectors."]}, "run_times": {"this_property": ["The learned potential PET-OMAD, relaxation, and quasi-harmonic phonons in supercells (5-atom unit cell): 64 s on 4 vCPUs (AMD EPYC).", "The learned potential PET-MAD, relaxation, and quasi-harmonic phonons in supercells (5-atom unit cell): 92 s on 4 vCPUs (AMD EPYC).", "The learned potential PET-OMat, relaxation, and quasi-harmonic phonons in supercells (5-atom unit cell): 64 s on 4 vCPUs (AMD EPYC).", "r²SCAN single point, 12 runs (5 atoms, 1,125 k-points): 8 to 18 s each on 4 vCPUs, summing to 2.9 min.", "r²SCAN single point, 12 runs (20 atoms, 80 k-points, 527 eV cutoff): 17 to 27 s each on 16 vCPUs, summing to 4.4 min.", "Together these used 96 vCPU-minutes."]}}